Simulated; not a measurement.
{"series": "Knocking F, kicked with any ligands of its own, off a monolayer of MoS₂, along the normal, after a modification (added F)", "what_changes": "the coverage, and with it the site", "about": "These values are gathered from the members' own records, and the series may have further members that aren't given here. A pair of members is compared in the methods that have both. The methods disagree on it if two put it in opposite orders, each by more than any stated margin, and it's otherwise too close to tell if one is within that margin. Signs are counted likewise. A percentage is null where the mean size is within the margin. Agreement between methods doesn't show that they're right.", "quantities": [{"quantity": "the least kick that takes it off, in eV", "methods_and_checks": ["Molecular dynamics in r²SCAN in VASP, on few k-points, with each threshold found to within 3%. Where surfaces are compared, each has one site, chosen for its few bonds to the host, and beside a foreign atom if any is. It needn't be the easiest site. A group's atoms all get the same velocity, and the threshold for a recoil of just one of them could be quite different. A sample was searched again in other functionals. Three thresholds in r²SCAN were checked against electron-beam damage. A threshold's largest part is the energy to free an atom, which was checked by 24 elements' cohesive energies, without zero-point or spin–orbit terms. In r²SCAN those are a mean of 0.36 eV (6%) off, and the differences between elements 0.51 eV (25%), of which 94% have the right sign. The three thresholds meet the marks that were set beforehand, and those differences miss theirs, of 20%. Neither check has a surface of this sort, so it's unchecked."], "members": [{"member": "2 in the cell, or 1.4 per nm²: F from atom 48, with 1 bond to S", "note": "Its own record lists doubts.", "r²SCAN": 2.64}, {"member": "4 in the cell, or 2.9 per nm²: F from atom 49, with 1 bond to Mo", "r²SCAN": 5.4}]}, {"quantity": "the frozen removal energy, in eV", "methods_and_checks": ["In VASP, on few k-points. The energy to take the kicked atoms far away with every atom frozen, theirs and the slab's, as single points on the r²SCAN structure. The slab and the free atoms are each neutral, and each the lowest that a few starting spins led to. The other methods start from r²SCAN's electronic states, and only rVV10 has long-range dispersion. Nothing relaxes, so it's more than a desorption energy. It can't be measured."], "members": [{"member": "2 in the cell, or 1.4 per nm²: F from atom 48, with 1 bond to S", "note": "Its own record lists doubts.", "r²SCAN": 2.42, "r²SCAN+rVV10": 2.5, "PBEsol": 3.03, "RPBE": 2.23, "HSE06": 2.21}, {"member": "4 in the cell, or 2.9 per nm²: F from atom 49, with 1 bond to Mo", "r²SCAN": 4.89, "r²SCAN+rVV10": 4.94, "PBEsol": 5.43, "RPBE": 4.75, "HSE06": 4.41}], "agreement": {"margin": 0.1, "all methods": {"on_each_member's_sign": {"agree": 2, "disagree": 0}, "on_each_pair's_order": {"agree": 1, "disagree": 0}}, "r²SCAN+rVV10 against r²SCAN": {"on_each_member's_sign": {"agree": 2, "disagree": 0}, "on_each_pair's_order": {"agree": 1, "disagree": 0}, "mean_difference": 0.065, "mean_absolute_difference_as_percent_of_the_mean_size": 1.8, "mean_absolute_difference_in_changes_between_members_as_percent_of_their_mean_size": 1.2}, "PBEsol against r²SCAN": {"on_each_member's_sign": {"agree": 2, "disagree": 0}, "on_each_pair's_order": {"agree": 1, "disagree": 0}, "mean_difference": 0.575, "mean_absolute_difference_as_percent_of_the_mean_size": 15.7, "mean_absolute_difference_in_changes_between_members_as_percent_of_their_mean_size": 2.8}, "RPBE against r²SCAN": {"on_each_member's_sign": {"agree": 2, "disagree": 0}, "on_each_pair's_order": {"agree": 1, "disagree": 0}, "mean_difference": -0.165, "mean_absolute_difference_as_percent_of_the_mean_size": 4.5, "mean_absolute_difference_in_changes_between_members_as_percent_of_their_mean_size": 2.0}, "HSE06 against r²SCAN": {"on_each_member's_sign": {"agree": 2, "disagree": 0}, "on_each_pair's_order": {"agree": 1, "disagree": 0}, "mean_difference": -0.345, "mean_absolute_difference_as_percent_of_the_mean_size": 9.4, "mean_absolute_difference_in_changes_between_members_as_percent_of_their_mean_size": 10.9}}}]}